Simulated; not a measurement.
{"formula": "YMg4Ni", "space_group": "Pmma", "property": "optical response and colour of a metal", "method": {"name": "r²SCAN", "program": "dft", "known_error": "In our tests on 21 metals, its reflectance near 633 nm missed the measured one by 4 percentage points in the median, but by 19 to 28 in copper, TiN and AuAl₂, and in an earlier test by 38 in VN."}, "notes": ["The spectrum is that of independent particles, without local fields or spin–orbit coupling. The free electrons' damping isn't calculated, but taken as 0.1 eV. The transitions between bands are smeared by 0.1 eV, and their lifetimes, which would smooth peaks and dips, are left out.", "A reflectance is a flat surface's at normal incidence, and the colour is that of its mirror reflection in daylight. They and ε are means over polarisations. The film is free-standing and has that mean ε, and the sunlight is AM1.5G. The sphere is far smaller than the wavelength, and a value for a range is a mean over photon energy.", "The lowest plasmon is taken as the first energy at which ε₁ rises through zero with an ε₂ under 2, or under 5 if that zero is sharp. The strongest peak of energy loss can lie far higher. Over 8 eV ε₁ often grazes zero, so the plasmon can be many eV wide, and another zero could have counted. Its energy hasn't been tested against measurement."], "values": {"unscreened_plasma_energy_of_free_electrons_eV": 3.81, "least_unscreened_plasma_energy_over_polarisations_eV": 2.58, "polarisation_of_plasmon_and_onset": "along b", "lowest_plasmon_eV": 11.4, "interband_onset_eV": null, "reflectance_percent": {"450 nm": 63, "550 nm": 67, "633 nm": 66, "650 nm": 66}, "permittivity_at_633_nm": {"ε1": -11, "ε2": 21}, "interband_ε2": {"0.5 eV": 81, "0.75 eV": 53, "1 eV": 38, "1.25 eV": 31, "1.5 eV": 27, "2 eV": 20, "3 eV": 8.9, "5 eV": 3.6}, "plasmonic_quality_−ε1/ε2_at_633_nm": 0.53, "colour_CIELAB": {"L*": 86, "a*": -2, "b*": 3, "C*": 4}, "sunlight_absorbed_by_an_opaque_piece_percent": 32, "daylight_through_a_10_nm_film_percent": 24, "width_of_hyperbolic_range_eV": 0.0, "absorption_of_a_small_sphere_in_water_um2_per_um3": {"400 to 700 nm": 19, "700 to 1350 nm": 4.7}, "mean_interband_ε2_from_800_to_2500_nm": 42}, "structure": {"cell": {"a": 8.481, "b": 4.184, "c": 7.254}, "sites": [["Y", "2e", 0.25, 0, 0.4121], ["Mg", "2a", 0, 0, 0], ["Mg", "2f", 0.25, 0.5, 0.0482], ["Mg", "4j", 0.0656, 0.5, 0.6974], ["Ni", "2e", 0.25, 0, 0.7914]], "relaxed_in": "r²SCAN", "starting_structure": "a guess, made by putting other elements into a known structure and scaling its cell"}, "ground_state": {"method": "r²SCAN", "program": "dft", "energy_above_hull_meV_per_atom": 18, "magnetic_order": "none"}, "notes_on_the_results": {"notes": ["The free electrons' plasma energy is 3.81 eV (4.0 along a, 4.5 along b and 2.6 along c). The plasmon is given for light polarised along b, where the crystal conducts best. With the transitions between bands, the lowest plasmon lies at 11.40 eV, where that polarisation's ε₁ rises through zero and ε₂, with the free electrons' part, is 0.37.", "For light polarised along b, the ε₂ of the transitions between bands is already over 1 at 0.3 eV, the lowest energy that is looked at, so no onset is given. A clear window, in which it stays under 1 just above the plasmon, is looked for only where the plasmon lies under 5 eV.", "At 633 nm, by axis, ε is −15 + 25i along a, −14 + 19i along b and −4.6 + 20i along c. Depending on the polarisation, it reflects 70% along a, 70% along b and 59% along c, a contrast of 12 points by the unrounded values.", "The absorption of a small sphere of it in water has no strong, clear peak between 0.5 and 5 eV, but rises to 142 μm² per μm³ by 5 eV. The sphere's plasmon needs ε₁ near −3.5 and a small ε₂.", "From 0.3 eV, the lowest energy that is looked at, to 0.84 eV, ε₁ is negative for one polarisation and positive for another. But to count as hyperbolic it has to be larger in size than ε₂ in both, and no such range is 0.05 eV wide. Within that stretch it comes nearest at 0.39 eV, where ε is −118 + 116i along a, −116 + 131i along b and 21 + 113i along c."]}, "run_times": {"this_property": ["r²SCAN single point with independent-particle optics (12 atoms, 240 k-points, 120-point k-mesh for the optics, 166 bands, k·p interpolation between the k-points): 2.1 min on 4 vCPUs (AMD EPYC)."]}}